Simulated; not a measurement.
{"formula": "KLiOsBr6", "space_group": "P-31c", "property": "magnetocrystalline anisotropy and orbital moments", "method": {"name": "r²SCAN with spin–orbit coupling, by second variation with a local stand-in for r²SCAN's exchange–correlation kernel in the spins' response", "program": "dft", "known_error": "On insulators with first-row d³ or high-spin d⁵ ions in our tests, it missed the measured anisotropy by up to 0.35 meV per magnetic atom."}, "notes": ["These values belong to the calculated collinear order, which may well not be the real one, and another order would have others.", "The finest k-mesh has 600 points, with 289 empty bands and a smearing of 0.1 eV.", "The remaining notes are on the crystal's structure and ground state.", "The ground state's two gaps alone don't show whether spin–orbit coupling has inverted the bands.", "Without a U, the gap in r²SCAN+rVV10 of a compound with moments on an open d shell can be several times too narrow.", "With spin–orbit coupling a gap in r²SCAN+rVV10 is usually too narrow, unless the bands are inverted, so it needn't be nearer the real one than the gap without.", "The magnetic orders were compared without spin–orbit coupling, which is strong on Os, and can change which is lowest.", "r²SCAN+rVV10 can choose the wrong magnetic order, or give one to a crystal that really has none."], "caution": "Some of these results are doubtful; see the notes after them.", "values": {"anisotropy_constant_MJ_per_m3": null}, "structure": {"cell": {"a": 6.733, "c": 13.891}, "sites": [["K", "2b", 0, 0, 0], ["Li", "2c", "1/3", "2/3", 0.25], ["Os", "2d", "2/3", "1/3", 0.25], ["Br", "12i", 0.0204, 0.3801, 0.6453]], "relaxed_in": "r²SCAN+rVV10", "starting_structure": "a calculated one from the Alexandria database"}, "ground_state": {"method": "r²SCAN+rVV10", "program": "dft", "energy_above_hull_meV_per_atom": 55, "magnetic_order": "ferromagnetic", "kind_of_order_is_decided_in_this_method": false}, "notes_on_the_results": {"notes": ["None of the figures below is given as a value, since r²SCAN loses the gap that the crystal has in its ground state.", "Spin–orbit coupling is added to the collinear state by second variation. In r²SCAN the spin moments within atomic spheres are Os 1.22, Br 0.05 μB. The net spin moment gives μ₀M = 0.09 T.", "The easy axis comes out as c. Spins at right angles to it, along [1 −1 0], cost 7.77 meV per magnetic atom more, so K = 4.57 MJ/m³, to within about 0.06 from the k-points and their smearing.", "Orbital moments within atomic spheres, in second variation, with the spins along c and then along [1 −1 0], and positive where parallel to the atom's spin: Os 0.505 and 0.463; Br 0.018 and 0.019 μB.", "The remaining notes are on the crystal's structure and ground state.", "The magnetic order is undecided, since the lowest states are too close to rank with confidence.", "By the formula's charges, its Os has four 5d electrons, and in an octahedron spin–orbit coupling usually leaves such an ion with no moment (J = 0). So the real crystal may well have no moments on Os, and no order of them. In our tests K₂OsBr₆ and Ba₂YIrO₆ kept their moments even with the coupling, though both are really non-magnetic (Warzanowski et al., doi:10.1103/PhysRevB.108.125120, 2023; and Hammerath et al., arXiv:1707.06027, 2017)."]}, "run_times": {"this_property": ["r²SCAN single point with force-theorem magnetic anisotropy, 3 runs (18 atoms, spin-polarised): from 40 s (75 k-points) to 7.3 min (75 k-points, 600-point k-mesh for the non-self-consistent bands) on 16 vCPUs, summing to 8.9 min.", "pymatgen, Ewald sums of magnetic dipoles: 2 s on 4 vCPUs (AMD EPYC).", "Together these used 2.4 vCPU-hours."]}}